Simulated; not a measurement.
{"formula": "CsOsH2Br8", "space_group": "P-1", "property": "refractive index and optical absorption", "method": {"name": "r²SCAN+rVV10 by independent particles, moved to HSE06's gap, without excitons, local fields, phonons or spin–orbit coupling", "program": "dft", "known_error": "We have no test on magnets, and in our tests on 54 other crystals with direct gaps over 1.2 eV, it missed the refractive index measured below the gap by 3% on average."}, "notes": ["In a magnet one shift for all transitions is crude, and those within an ion's own shell, which colour many such crystals, are missing. If p, d or f levels of Os form a band edge, spin–orbit coupling mixes them, which can brighten a weak or forbidden transition, though not one that parity forbids, and can shrink the spread between polarisations.", "Spin–orbit coupling, which is left out, may change the gap and this spectrum.", "The onsets share the error of HSE06's gap. In our one test on a magnet of a 4d or 5d metal HSE06's gap was about 2 eV wider than the measured one, and in 44 magnetic insulators of 3d metals it missed by 0.7 eV on average.", "The remaining notes are on the crystal's structure and ground state.", "Without a U, the gap in r²SCAN+rVV10 of a compound with moments on an open d shell can be several times too narrow.", "With spin–orbit coupling a gap in r²SCAN+rVV10 is usually too narrow, so it needn't be nearer the real one than the gap without.", "The magnetic orders were compared without spin–orbit coupling, which is strong on Os, and can change which is lowest.", "r²SCAN+rVV10 can choose the wrong magnetic order, or give one to a crystal that really has none."], "structure": {"cell": {"a": 6.557, "b": 6.576, "c": 9.179, "alpha": 77.98, "beta": 83.99, "gamma": 60.37}, "sites": [["Cs", "1a", 0, 0, 0], ["Os", "1g", 0, 0.5, 0.5], ["H", "2i", 0.3316, 0.3906, 0.1484], ["Br", "2i", -0.0011, 0.7682, 0.649], ["Br", "2i", 0.3046, 0.155, 0.6617], ["Br", "2i", 0.3146, 0.5417, 0.3404], ["Br", "2i", 0.3405, 0.3288, 0.0012]], "relaxed_in": "r²SCAN+rVV10", "starting_structure": "a calculated one from the Alexandria database"}, "values": {"refractive_index_at_long_wavelengths": 2.29, "electronic_permittivity": 5.25, "refractive_index_at_589_nm": 2.55, "refractive_index_at_589_nm_by_polarisation": {"at 26° from a": 2.07, "at 58° from b": 2.78, "at 10° from c": 2.79}, "birefringence_at_long_wavelengths": 0.227, "birefringence_at_589_nm": 0.715, "abbe_number": null, "onset_of_direct_absorption_at_1_per_μm_eV": 1.67, "onset_above_band_gap_eV": 0.05, "onset_of_direct_absorption_at_10_per_μm_eV": 1.81, "direct_absorption_at_589_nm_per_μm": 21, "efficiency_of_an_ideal_solar_cell_0.5_μm_thick_by_direct_absorption_percent": 28.4}, "ground_state": {"method": "r²SCAN+rVV10", "program": "dft", "energy_above_hull_meV_per_atom": 4, "magnetic_order": "antiferromagnetic"}, "notes_on_the_results": {"notes": ["Every transition is moved up by 0.72 eV, which makes the least direct gap 1.65 eV, as in HSE06. The band gap in HSE06 is 1.62 eV, and without phonons nothing is absorbed between the two.", "The transition across r²SCAN+rVV10's least direct gap is forbidden or nearly so: its Kane energy 2|p|²/m is under 0.01 eV. The first transition at that point whose mean Kane energy is 1 eV or more lies 2.51 eV higher.", "Some polarisation reaches 1 per μm at 1.65 eV, and at 1.76 eV all of them do, a spread of 0.11 eV. The first polarisation lies at 29° from b and the last nearly perpendicular to the ab plane, 72° apart.", "Up to 9 eV, the mean ε₂, smoothed by 0.1 eV, has peaks of 5.1 at 2.0 eV, 4.7 at 2.6 eV, 2.8 at 4.5 eV and 4.9 at 6.7 eV.", "Light of 589 nm lies above the direct gap, so the index there is the real part of a complex one, which we haven't tested and which can change fast with the wavelength. The mean index doesn't rise from 656 nm to 486, where it is 3.14 and 2.24, so it has no Abbe number.", "Sunlight (AM1.5G) offers 24.7 mA/cm² above the band gap of 1.62 eV, of which a film 500 nm thick on a mirror, with no reflection at its front, absorbs 23.3. With only the radiative loss of a perfect absorber with that gap, a film's efficiency would be 28.4%."]}, "run_times": {"this_property": ["HSE06 single point with band energies (24 atoms, 12 k-points, bands at 5 k-points, spin-polarised): 1.8 min on 32 vCPUs (Intel Xeon).", "r²SCAN+rVV10 single point with independent-particle optics (24 atoms, 72 k-points, 36-point k-mesh for the optics, 212 bands, k·p interpolation between the k-points, spin-polarised): 94 s on 16 vCPUs (AMD EPYC).", "r²SCAN+rVV10 single point with independent-particle optics (24 atoms, 72 k-points, 1 k-point for the optics, 47 empty bands, spin-polarised): 70 s on 16 vCPUs (Intel Xeon).", "Together these used 1.7 vCPU-hours."]}}